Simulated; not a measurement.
{"formula": "BaPb2BrF5", "space_group": "P4/nmm", "property": "Raman spectrum", "method": {"name": "harmonic modes at Γ, from force constants, Born charges and Raman tensors by perturbation theory in r²SCAN, with Placzek's formula for a powder's areas at 532 nm and 300 K, off resonance", "program": "The DFT code, with our own scripts for the modes, their symmetries and their areas", "known_error": "In our tests on 40 insulators, half of 110 measured Raman lines were met within 1.4%, and nine in ten within 7%; the line of largest area was the one that is measured strongest in 8 of 10 crystals (whose spectra we took from memory), and no efficiency was set against a measured one."}, "notes": ["Strongest means of largest area. Widths aren't calculated, and a narrow line may stand taller.", "Only a few kinds of bond are examined in naming a mode's motion, so it may also stretch others.", "The vibrations are calculated without spin–orbit coupling, which can shift them with such heavy atoms.", "The remaining notes are on the crystal's structure and ground state.", "Without spin–orbit coupling, the gap in r²SCAN of a halide of Tl or Pb is typically about 10% too narrow.", "With spin–orbit coupling a gap in r²SCAN is usually too narrow, so it needn't be nearer the real one than the gap without."], "structure": {"origin_choice": 2, "cell": {"a": 5.954, "c": 9.731}, "sites": [["Ba", "2a", 0.75, 0.25, 0], ["Pb", "2c", 0.25, 0.25, 0.2752], ["Pb", "2c", 0.25, 0.25, 0.6795], ["Br", "2b", 0.75, 0.25, 0.5], ["F", "2c", 0.25, 0.25, 0.0387], ["F", "8j", 0.0156, 0.0156, 0.8137]], "relaxed_in": "r²SCAN", "starting_structure": "a calculated one from the Materials Project"}, "values": {"lines_allowed_by_symmetry": 18, "strongest_line_cm-1": 354, "strongest_line_percent_of_area": 28, "strongest_line_efficiency_1e-9_per_cm_per_sr": 72, "total_efficiency_1e-9_per_cm_per_sr": 260, "lines": [{"frequency_cm-1": 39, "symmetry": "Eg", "area_percent_of_strongest": null, "kinetic_energy_and_motion": "Pb 76%, F 16%"}, {"frequency_cm-1": 59, "symmetry": "Eg", "area_percent_of_strongest": 57, "kinetic_energy_and_motion": "Pb 48%, Ba 34%, F 17%"}, {"frequency_cm-1": 64, "symmetry": "B1g", "area_percent_of_strongest": 26, "kinetic_energy_and_motion": "Br 96%"}, {"frequency_cm-1": 72, "symmetry": "Eg", "area_percent_of_strongest": 20, "kinetic_energy_and_motion": "Br 94%"}, {"frequency_cm-1": 76, "symmetry": "A1g", "area_percent_of_strongest": 33, "kinetic_energy_and_motion": "Pb 96%"}, {"frequency_cm-1": 85, "symmetry": "A1g", "area_percent_of_strongest": 29, "kinetic_energy_and_motion": "Pb 93%"}, {"frequency_cm-1": 94, "symmetry": "B1g", "area_percent_of_strongest": "<1", "kinetic_energy_and_motion": "Ba 97%"}, {"frequency_cm-1": 110, "symmetry": "Eg", "area_percent_of_strongest": 10, "kinetic_energy_and_motion": "Pb 60%, F 25%"}, {"frequency_cm-1": 136, "symmetry": "Eg", "area_percent_of_strongest": "<1", "kinetic_energy_and_motion": "F 55%, Ba 42%"}, {"frequency_cm-1": 175, "symmetry": "Eg", "area_percent_of_strongest": 24, "kinetic_energy_and_motion": "F 95%"}, {"frequency_cm-1": 229, "symmetry": "B2g", "area_percent_of_strongest": 25, "kinetic_energy_and_motion": "F 100%; stretches Pb–F"}, {"frequency_cm-1": 238, "symmetry": "Eg", "area_percent_of_strongest": 3, "kinetic_energy_and_motion": "F 93%; stretches Pb–F"}, {"frequency_cm-1": 238, "symmetry": "B1g", "area_percent_of_strongest": "<1", "kinetic_energy_and_motion": "F 98%"}, {"frequency_cm-1": 247, "symmetry": "A1g", "area_percent_of_strongest": 18, "kinetic_energy_and_motion": "F 100%; stretches Pb–F"}, {"frequency_cm-1": 283, "symmetry": "B2g", "area_percent_of_strongest": 6, "kinetic_energy_and_motion": "F 100%; stretches Pb–F"}, {"frequency_cm-1": 307, "symmetry": "Eg", "area_percent_of_strongest": 5, "kinetic_energy_and_motion": "F 99%; stretches Pb–F"}, {"frequency_cm-1": 354, "symmetry": "A1g", "area_percent_of_strongest": 100, "kinetic_energy_and_motion": "F 90%; stretches Pb–F"}, {"frequency_cm-1": 378, "symmetry": "A1g", "area_percent_of_strongest": 5, "kinetic_energy_and_motion": "F 98%; stretches Pb–F"}], "optical_modes_by_where_symmetry_allows_them": {"Raman": "5A1g + 3B1g + 2B2g + 8Eg", "infrared": "6A2u + 7Eu", "neither Raman nor infrared": "A1u + A2g + 2B1u + B2u"}, "mean_electronic_permittivity": 3.53}, "ground_state": {"method": "r²SCAN", "program": "dft", "energy_above_hull_meV_per_atom": 0, "magnetic_order": "none"}, "notes_on_the_results": {"notes": ["Its lines under 50 cm⁻¹ aren't counted among the strongest, in the shares or in the efficiencies. They lie close to the laser's own line, and their areas go nearly as the inverse square of an unsure frequency. As calculated, and in percent of the strongest line above 50 cm⁻¹, the area is 68 at 39 cm⁻¹.", "In the vibration at 354 cm⁻¹, with the largest move of an atom taken as 0.1 Å, the first-order changes of length include +0.01 to +0.10 Å for Pb–F (2.30 to 2.40 Å long, and changing most at 2.30) and −0.06 to −0.01 Å for Ba–F (2.78 to 3.00 Å long, and changing most at 2.78).", "For the three strongest lines above 50 cm⁻¹, the sites with at least 15% of the kinetic energy are: F2 (78%) in the A1g line at 354 cm⁻¹; Pb1 (48%) and Ba (34%) in the Eg line at 59 cm⁻¹; Pb2 (95%) in the A1g line at 76 cm⁻¹. An element's sites are numbered in the structure's order.", "A separate calculation of its harmonic spectrum, by frozen waves, found no imaginary mode at its own wavevectors."]}, "run_times": {"this_property": ["r²SCAN DFPT Γ-point phonons, permittivity and Born charges with their ground state (18 atoms, 36 k-points, further k-points of its own for the field's response): 43 s on 16 vCPUs (AMD EPYC).", "r²SCAN DFPT Raman tensors and χ⁽²⁾ with their ground state (18 atoms, 18 k-points, 75-point k-mesh for the density and further k-points of its own for the field's response): 2.4 min on 16 vCPUs (Intel Xeon).", "Together these used 50 vCPU-minutes."]}}